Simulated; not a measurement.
{"formula": "Cu3N", "space_group": "Pm-3m", "property": "relaxed structure and ground state", "method": {"name": "r²SCAN+D4", "program": "dft", "in_general": "The crystal is relaxed with density functional theory in a plane-wave PAW code, using r²SCAN+D4, with spin. That is r²SCAN, a meta-GGA functional, with the D4 correction for dispersion forces. DFT starts from a learned potential's guess (PET-MAD or PET-OMat) where that lies near the starting structure, and from the starting structure too where the guess goes far. A few collinear magnetic orders are tried wherever a moment survives, and the relaxation keeps the starting symmetry unless such an order lowers it. All this is at 0 K, for perfectly ordered crystals, without zero-point energy, spin–orbit coupling or a Hubbard U. D4 adds an attraction between pairs of atoms, whose strength goes by their elements, their numbers of neighbours and their estimated charges, and a term for triples. For many elements the pairs' strength can change abruptly with the number of neighbours, which put steps of up to 40 meV per atom in the energies of their measured crystals as we scaled the cells. Such steps turned up with Be, Na, Mg, K, Ca, Cr, Mn, Fe, Co, Ni, Rb, Sr, Tc, Ru, Pd, In, Sn, Cs, Ba, Eu, Re, Os, Tl and Pb, though seldom with some of them. Smaller ones, of up to about 7 meV per atom, also turned up with some of the other elements, most often Mo and W."}, "values": {"volume_Å3_per_atom": 13.44, "density_g_per_cm3": 6.32, "formation_energy_eV_per_atom": 0.252, "band_gap_eV": 0.19, "least_direct_gap_eV": 0.78, "magnetic_order": "none"}, "structure": {"cell": {"a": 3.774}, "sites": [["Cu", "3c", 0, 0.5, 0.5], ["N", "1b", 0.5, 0.5, 0.5]], "relaxed_in": "r²SCAN+D4", "starting_structure": "a measured one from the Crystallography Open Database", "before_relaxation": {"space_group": "Pm-3m", "cell": {"a": 3.814}, "sites": [["Cu", "3c", 0, 0.5, 0.5], ["N", "1b", 0.5, 0.5, 0.5]]}}, "measured": ["Measured at an unlisted temperature: a = 3.814 Å (Zachwieja and Jacobs, Journal of the Less-Common Metals 161, 175, 1990; COD 1536894). The relaxed volume is 3.1% smaller."], "notes_on_the_results": {"notes": ["Relaxed Cu₃N: space group Pm-3m, 4 atoms in the primitive cell, 13.44 Å³ per atom, 6.32 g/cm³", "Neighbours: Cu has 2 N at 1.89 Å (180° apart) and 8 Cu at 2.67 Å. N has 6 Cu at 1.89 Å [NCu₆ octahedron].", "Formation energy: 0.252 eV per atom, from fcc Cu (space group Fm-3m) and N₂ molecules.", "Magnetism: no moments survive from a start with parallel spins.", "Band gap (r²SCAN+D4): 0.19 eV, indirect, from R to M. The least direct gap is 0.78 eV, at a point near k = (0.5, 0.5, 0.28). Here k is in the reciprocal axes of the conventional cell."]}, "run_times": {"this_calculation": ["r²SCAN+D4 single point, 5 runs (4 atoms): from 4 s (256 k-points, spin-polarised) to 6 s (256 k-points, spin-polarised, light settings) on 4 vCPUs, summing to 24 s.", "r²SCAN+D4 relaxation (4 atoms, 500 k-points, 4 steps): 4 s on 4 vCPUs (AMD EPYC).", "r²SCAN+D4 single point with band energies, 2 runs (4 atoms, 500 k-points): 4 s (bands at 86 k-points) and 7 s (bands at 13 k-points) on 4 vCPUs.", "Together these used 2.6 vCPU-minutes."]}}